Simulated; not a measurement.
{"formula": "Na4OsO5", "space_group": "I4", "property": "relaxed structure and formation energy", "method": {"name": "r²SCAN", "program": "dft", "known_error": "On oxides and halides in our tests, it missed measured formation enthalpies by 0.07 eV per atom and volumes by 1% on average. Its competing phases and elements may have used any of our builds. Put on one zero, their energies agreed within 0.13 meV per atom in nine of ten, but about one magnetic run in fifty ended in another state."}, "notes": ["DFT took every step of the relaxation. No distortion of lower symmetry was looked for, except any that an order of spins or orbitals brings, so the crystal may be unstable against one.", "The values with spin–orbit coupling rest on a further run, with no atom moved and the spins started along c. All the others leave it out.", "The hull is built from a list of measured and predicted phases of these elements, in the same method. Most of those were relaxed by a learned potential and then loosely by DFT, which in a few left the potential's cell as it was.", "In our tests the cohesive energies of 22 transition metals missed by 0.4 eV per atom on average, and a compound carries its elements' errors in proportion.", "A label such as O1 counts that element's sites, in the structure's order.", "The formation energy is relative to bcc Na, hcp Os and O₂ molecules.", "Its two gaps alone don't show whether spin–orbit coupling has inverted the bands.", "With spin–orbit coupling a gap in r²SCAN is usually too narrow, unless the bands are inverted, so it needn't be nearer the real one than the gap without.", "The magnetic orders were compared without spin–orbit coupling, which is strong on Os, and can change which is lowest.", "r²SCAN can choose the wrong magnetic order, or give one to a crystal that really has none."], "caution": "Some of these results are doubtful; see the notes after them.", "values": {"formation_energy_eV_per_atom": -1.555, "energy_above_hull_meV_per_atom": 57, "cohesive_energy_eV_per_atom": 4.22, "band_gap_eV": 0.34, "gap_is_direct": false, "least_direct_gap_eV": 0.42, "density_g_per_cm3": 4.98, "volume_Å3_per_atom": 12.07, "magnetic_order": "ferromagnetic", "kind_of_order_is_decided_in_this_method": true, "net_moment_μB_per_formula_unit": 2.0, "formation_energy_with_spin_orbit_eV_per_atom": -1.557, "band_gap_with_spin_orbit_eV": 0.22, "dimensions_of_bonding": 3, "is_polar": true, "nearest_neighbours_Å": {"Os–O": 1.88, "Na–O": 2.29}, "neighbours": {"Na": "6 O at 2.29 to 2.64 Å [NaO₆ octahedron, uneven bonds, angles 70 to 100°]", "Os": "5 O (1 at 1.88 and 4 at 1.90 Å) [OsO₅ square pyramid]", "O1": "1 Os at 1.88 Å and 4 Na at 2.30 Å", "O2": "1 Os at 1.90 Å and 5 Na at 2.29 to 2.64 Å"}, "shortest_distances_of_other_pairs_Å": {"Na–Os": 3.15, "Na–Na": 3.18}, "lowest_mixture_of_other_formulas": [{"formula": "Na5OsO6", "space_group": "C2/m", "share_of_atoms": 0.6, "formation_energy_eV_per_atom": -1.619, "structure_is_from": "the Materials Project"}, {"formula": "Na3OsO4", "space_group": "P2/c", "share_of_atoms": 0.4, "formation_energy_eV_per_atom": -1.6, "structure_is_by_analogy": true}], "energy_above_that_mixture_meV_per_atom": 57}, "structure": {"cell": {"a": 7.206, "c": 4.647}, "sites": [["Na", "8c", 0.096, 0.3012, 0], ["Os", "2a", 0, 0, 0.4671], ["O", "2a", 0, 0, 0.0615], ["O", "8c", 0.0785, 0.25, 0.5037]], "relaxed_in": "r²SCAN", "before_relaxation": {"source": "a calculated one from the Alexandria database", "space_group": "I4", "cell": {"a": 7.306, "c": 4.842}, "sites": [["Na", "8c", 0.0972, 0.301, 0], ["Os", "2a", 0, 0, 0.4592], ["O", "2a", 0, 0, 0.0729], ["O", "8c", 0.0784, 0.2493, 0.5102]]}}, "notes_on_the_results": {"notes": ["Through its 6 O, Na shares edges with 9 Na and 2 Os, and corners with 5 Na (Na–O–Na 160 to 166°) and 2 Os. Through its 5 O, Os shares edges with 8 Na, and corners with 8 Na.", "Started from a learned potential's guess instead, DFT relaxes the crystal into another form, which isn't clearly lower.", "Another structure of this formula, one built by analogy with a form of Na₄FeO₅, in space group I4/m, lies 23 meV per atom above the crystal.", "The band gap is indirect, from a point near k = (0, 0, 0.53) to Γ. Both edges of the gap belong to the majority spin. The least direct gap within one spin lies at a point near k = (0, 0, 0.44). Here k is in the reciprocal axes of the conventional cell.", "Without a U, the gap in r²SCAN of a compound with moments on an open d shell can be several times too narrow."]}, "run_times": {"relaxation_and_ground_state": ["The learned potential PET-MAD, first guess at the structure, which DFT may not use (10 atoms): 9 s on 4 vCPUs (AMD EPYC).", "r²SCAN single point, 12 runs: from 5 s (10 atoms, 160 k-points, light settings) to 23 s (10 atoms, 7×7×7 k-mesh) on 4 vCPUs (Intel Xeon), summing to 2.5 min.", "r²SCAN single point, 7 runs (spin-polarised): from 8 s (20 atoms, 80 k-points, light settings) to 37 s (40 atoms, 80 k-points) on 16 vCPUs (Intel Xeon), summing to 2.3 min.", "r²SCAN relaxation, 4 runs (10 atoms, spin-polarised): from 10 s (160 k-points, 5 steps) to 23 s (96 k-points, 6 steps) on 16 vCPUs (Intel Xeon), summing to 64 s.", "r²SCAN single point with band energies (10 atoms, 320 k-points, bands at 193 k-points, spin-polarised): 15 s on 16 vCPUs (Intel Xeon).", "r²SCAN single point with band energies, 2 runs (10 atoms, spin-polarised): 14 s (96 k-points, bands at 19 k-points) and 23 s (320 k-points, bands at 15 k-points) on 4 vCPUs (Intel Xeon).", "r²SCAN+SOC single point with band energies, 2 runs (10 atoms, 96 k-points): 10 s (with a search for the band edges over many further k-points) and 13 s (bands at 19 k-points) on 16 vCPUs (Intel Xeon).", "Together these used 77 vCPU-minutes."]}}